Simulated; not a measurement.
{"formula": "BaMgTe2O7", "space_group": "Ama2", "property": "electric field gradients and quadrupole couplings", "method": {"name": "r²SCAN", "program": "dft", "known_error": "In our tests on 74 crystals, 83 quadrupole couplings of various elements lay typically 10% from the measured ones, and within 25% four times in five, though small ones can be far off."}, "notes": ["The gradients are for atoms at rest. Vzz is the tensor's principal value of largest size. A coupling is the size of eQVzz/h, for the isotope's tabulated quadrupole moment Q (Stone, IAEA, INDC(NDS)-0833, 2021). A site's number counts its element's sites in the structure's order.", "Spin–orbit coupling is left out, which can move the gradients at and beside Te. In our tests it moved some heavy elements' by next to nothing, and Bi's in Bi₂Se₃ by over half.", "The remaining notes are on the crystal's structure and ground state.", "The gap in r²SCAN is typically 20 to 30% too narrow, by our tests."], "caution": "Some of these results are doubtful; see the notes after them.", "values": {"sites": {"Ba": {"Vzz_1e21_V_per_m2": -9.97, "asymmetry": 0.8, "isotope": "137Ba", "quadrupole_coupling_size_MHz": 56.9, "highest_NQR_line_MHz": 31.4}, "Mg": {"Vzz_1e21_V_per_m2": 1.9, "asymmetry": 0.23, "Vzz_axis": "towards a neighbouring O", "isotope": "25Mg", "quadrupole_coupling_size_MHz": 9.14, "highest_NQR_line_MHz": 2.71}, "Te1": {"Vzz_1e21_V_per_m2": -5.98, "asymmetry": 0.83}, "Te2": {"Vzz_1e21_V_per_m2": -50.8, "asymmetry": 0.67}, "O1": {"Vzz_1e21_V_per_m2": 13.5, "asymmetry": 0.72, "isotope": "17O", "quadrupole_coupling_size_MHz": 8.37, "highest_NQR_line_MHz": 2.32}, "O2": {"Vzz_1e21_V_per_m2": 10.4, "asymmetry": 0.82, "isotope": "17O", "quadrupole_coupling_size_MHz": 6.41, "highest_NQR_line_MHz": 1.75}, "O3": {"Vzz_1e21_V_per_m2": 12.7, "asymmetry": 0.62, "isotope": "17O", "quadrupole_coupling_size_MHz": 7.88, "highest_NQR_line_MHz": 2.22}, "O4": {"Vzz_1e21_V_per_m2": 11.7, "asymmetry": 0.16, "isotope": "17O", "quadrupole_coupling_size_MHz": 7.25, "highest_NQR_line_MHz": 2.16}, "O5": {"Vzz_1e21_V_per_m2": 12.7, "asymmetry": 0.09, "isotope": "17O", "quadrupole_coupling_size_MHz": 7.84, "highest_NQR_line_MHz": 2.35}}}, "structure": {"cell": {"a": 5.579, "b": 15.279, "c": 7.324}, "sites": [["Ba", "4b", 0.25, 0.2088, 0], ["Mg", "4b", 0.25, 0.1175, 0.4856], ["Te", "4b", 0.25, 0.4221, 0.7383], ["Te", "4b", 0.25, 0.4263, 0.2553], ["O", "4a", 0, 0, 0.125], ["O", "4b", 0.25, 0.364, 0.4975], ["O", "4b", 0.25, 0.4857, 0.9641], ["O", "8c", 0.0057, 0.1439, 0.6879], ["O", "8c", 0.0061, 0.3444, 0.8089]], "relaxed_in": "r²SCAN", "starting_structure": "a measured one from the Crystallography Open Database"}, "ground_state": {"method": "r²SCAN", "program": "dft", "energy_above_hull_meV_per_atom": 0, "magnetic_order": "none"}, "notes_on_the_results": {"notes": ["Where the asymmetry is near 1, Vzz's sign and axis say little."]}, "run_times": {"this_property": ["r²SCAN single point with electric field gradients (22 atoms, 120 k-points): 33 s on 4 vCPUs (AMD EPYC)."]}}